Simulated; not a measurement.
{"material": "amorphous SiO₂/largely crystalline HfO₂ with an oxide layer of 75% Ca and 25% Li", "family": "dipole layers between amorphous silica and largely crystalline hafnia", "design": {"dopant": "Ca", "codopant": "Li", "share": 25}, "added_cations_1e14_per_cm2": {"Ca": 5.44, "Li": 1.81}, "method": "Learned potentials made this structure. NEP89 quenched the two films, and PET-MAD relaxed them, and then, with every mass set to 25 u, melted the middle of the stack at 5000 K, held it at 3200 K for 4.5 ps, cooled it to 1400 K in 9 ps and then to 100 K, and relaxed it. r²SCAN at 500 eV (PAW, Γ point, dipole correction) then relaxed it for up to 12 steps, towards 0.12 eV/Å. Atoms tagged 0 stayed where the potentials put them, and those tagged 2 moved as one body. The undoped stacks' and crystalline oxides' values were calculated beforehand in the DFT code, with the same PAW files. A threshold shift is the vacuum step of a blank, which is the same stack with a layer of HfO₂, less this stack's.", "check_against_measurements": "This method missed its check: for six elements, differences between mean shifts were 0.32 V off, where 0.25 was allowed and predicting no change gives 0.44. That supports a large change's direction, and not its size. The other quantities are unchecked. No measured shift was compared for Ca. No measured shift was compared for Li.", "limits": "There is no silicon channel, gate metal or fixed charge, and the layer was put at the interface by hand. The potentials have no explicit long-range electrostatics. PET-MAD's energies favour large dipoles more than r²SCAN's do, so it probably exaggerates differences between layers. The slab's free faces can set its gap. The melt's height is fixed by an assumed volume for each oxide, which the added thickness mostly repeats.", "note": "This is one small glass. Its step scatters from glass to glass by 0.6 to 1.2 V, depending on the layer, so only the mean of many is a prediction. A state's shares are as the DFT code divides it among the atoms, and another division would give other shares.", "zero_of_the_shifts": "The blank only adds HfO₂ to HfO₂, which should shift nothing, yet its vacuum step lies 0.26 ± 0.05 V from that of the stack with no layer, for an unknown cause. So the zero of these shifts is unsure by about that much, and those from the blank were mostly more negative than the measured ones.", "threshold_shift_of_all_cells_V": {"mean": -0.834, "standard_error": 0.082, "cells": 124, "mean_from_the_stack_with_no_layer": -0.563}, "r2SCAN": {"vacuum_step_hafnia_less_silica_eV": -1.284, "slab_gap_eV": 4.19, "highest_filled_state_shares": {"Si": 0.02, "O": 0.93, "Hf": 0.03, "Li": 0.0, "Ca": 0.02}, "lowest_empty_state_shares": {"Si": 0.0, "O": 0.42, "Hf": 0.57, "Li": 0.0, "Ca": 0.01}, "threshold_shift_V": -0.109, "largest_force_left_eV_per_angstrom": 0.119, "dopants": {"Ca": {"effective_coordination_number": 4.5, "oxygen_bond_angstrom": 2.337, "share_of_its_oxygens_on_Si": 0.46, "share_of_its_oxygens_on_Hf": 0.73}, "Li": {"effective_coordination_number": 3.68, "oxygen_bond_angstrom": 2.042, "share_of_its_oxygens_on_Si": 0.5, "share_of_its_oxygens_on_Hf": 0.5}}, "Si_O_Si_bridges": 43, "oxygens_on_one_Si": 10, "O_O_bonds": 0}, "structure_from_the_learned_potentials": {"cell_angstrom": [10.5, 10.5, 28.0], "elements": "Si O O O O O O O O O Si Si O Si O O O O O Si O O Si Si Si O O Si O O O O O Si Si Si Si O O O Si O Si O O Si O Si O O O O O O O Si Si O O Si O Si Si O O Si O O O O O Si Hf Hf O Hf Hf O O O Hf O Hf O O O O O O O O O O O Hf Hf O O O O O O O O O O O Hf O O O Hf O Hf Hf O Hf O O Hf O Hf Hf O O Hf O O Hf O O Hf Hf O Hf O O O Hf O Hf O O Hf O O Li Ca O Ca O Ca Ca Ca Li O O O Ca", "tags": "010010000000111110100001100110100011110101010110101010110010011000011110111212122212222222211122112221121221121212111212122211122111212111121221111111111111111", "positions_angstrom": [[1.001, 0.464, 6.088], [0.748, 9.285, 9.796], [0.733, 9.462, 5.462], [10.414, 1.648, 5.747], [2.751, 7.692, 10.62], [9.079, 9.995, 8.426], [3.467, 5.588, 7.301], [7.79, 6.24, 5.1], [2.524, 7.428, 5.475], [0.857, 7.606, 7.413], [3.625, 1.691, 6.552], [9.263, 5.832, 5.683], [9.413, 10.034, 12.815], [3.878, 8.874, 11.129], [4.348, 4.247, 11.424], [7.505, 4.254, 11.877], [7.701, 6.657, 11.281], [1.061, 4.887, 7.65], [9.072, 1.323, 14.933], [0.24, 6.236, 8.043], [2.949, 3.075, 7.039], [9.174, 3.035, 7.78], [0.988, 7.881, 5.811], [8.479, 5.229, 10.955], [3.586, 3.01, 10.587], [4.939, 6.402, 5.152], [7.831, 2.153, 5.722], [8.471, 0.6, 13.584], [0.433, 6.632, 9.635], [4.55, 7.909, 7.232], [4.658, 1.926, 9.936], [6.599, 3.22, 7.78], [0.977, 0.293, 7.694], [2.572, 4.368, 7.913], [7.243, 2.677, 11.673], [0.042, 0.041, 9.013], [1.071, 7.9, 10.512], [7.349, 8.997, 10.272], [10.41, 6.859, 5.09], [5.262, 8.054, 11.726], [3.802, 6.824, 6.267], [7.522, 2.45, 10.08], [9.294, 2.764, 6.156], [8.173, 4.847, 9.401], [5.089, 1.95, 5.884], [6.546, 7.68, 10.774], [2.922, 4.055, 9.455], [7.906, 3.385, 8.757], [3.852, 3.4, 13.996], [3.947, 0.714, 7.785], [3.216, 9.801, 12.172], [9.305, 6.053, 7.307], [10.39, 1.31, 9.921], [6.349, 5.993, 7.262], [5.666, 5.301, 13.514], [4.97, 4.011, 12.958], [7.565, 9.588, 8.756], [6.233, 4.165, 5.325], [0.411, 7.944, 12.007], [6.339, 5.727, 5.656], [6.504, 0.295, 8.53], [4.931, 0.55, 9.048], [10.026, 8.57, 13.217], [2.498, 0.951, 5.64], [7.126, 8.416, 7.737], [6.422, 2.822, 6.193], [9.533, 4.225, 5.431], [9.898, 4.853, 11.517], [5.701, 6.989, 9.532], [2.528, 2.334, 11.537], [4.491, 9.698, 9.838], [5.906, 7.376, 7.967], [2.073, 8.303, 18.771], [7.131, 1.93, 15.701], [9.869, 6.894, 17.724], [8.938, 6.933, 22.481], [5.5, 8.057, 18.734], [1.934, 8.188, 20.896], [3.74, 9.454, 19.215], [1.937, 0.213, 21.091], [3.687, 9.6, 21.38], [5.436, 8.188, 20.898], [5.393, 2.8, 18.776], [0.19, 5.784, 22.904], [3.686, 2.977, 22.851], [8.937, 5.461, 21.095], [0.187, 8.223, 22.853], [5.435, 2.937, 20.895], [7.183, 2.976, 22.851], [7.186, 8.226, 22.856], [3.688, 0.537, 22.905], [2.248, 4.084, 16.943], [3.77, 6.962, 19.233], [10.239, 1.683, 17.977], [3.687, 4.348, 21.38], [0.187, 9.598, 21.383], [7.028, 0.163, 14.179], [5.57, 9.374, 17.177], [0.187, 2.975, 22.849], [7.186, 0.536, 22.91], [1.937, 2.938, 20.895], [7.047, 4.059, 19.152], [0.208, 9.12, 19.274], [3.688, 5.786, 22.907], [3.931, 1.685, 17.939], [8.936, 8.188, 20.898], [5.439, 0.212, 21.091], [9.439, 7.54, 15.733], [5.849, 2.557, 12.552], [5.436, 5.462, 21.092], [8.796, 7.604, 13.704], [7.186, 9.599, 21.385], [2.472, 1.338, 15.682], [1.938, 6.933, 22.478], [3.636, 2.887, 15.915], [2.061, 9.504, 17.178], [6.96, 5.326, 17.161], [8.936, 0.212, 21.096], [8.902, 4.39, 17.319], [5.437, 1.684, 22.478], [7.156, 1.812, 17.742], [8.937, 1.684, 22.48], [5.436, 6.934, 22.481], [7.185, 5.787, 22.905], [8.821, 9.179, 16.945], [3.807, 10.364, 16.677], [4.128, 9.622, 14.939], [0.187, 0.536, 22.905], [1.938, 1.685, 22.478], [0.175, 4.128, 19.177], [10.374, 5.784, 15.428], [0.356, 5.192, 17.232], [7.185, 4.349, 21.38], [7.175, 9.381, 19.307], [0.188, 4.349, 21.379], [5.177, 1.571, 15.64], [7.177, 3.827, 15.47], [3.8, 4.077, 19.303], [8.99, 2.972, 18.709], [1.94, 5.463, 21.088], [8.858, 8.263, 18.777], [3.683, 8.227, 22.85], [8.936, 2.938, 20.896], [3.624, 5.523, 17.89], [1.878, 6.56, 17.649], [7.569, 6.669, 15.799], [3.94, 5.951, 10.451], [0.306, 2.709, 11.428], [7.257, 6.871, 18.601], [6.012, 8.568, 14.995], [5.181, 6.576, 17.147], [0.247, 0.193, 16.251], [1.804, 2.368, 18.739], [3.83, 0.859, 13.458], [7.165, 10.316, 17.745], [8.373, 1.807, 12.449], [0.218, 8.811, 14.692], [5.12, 4.043, 17.145], [7.876, 5.388, 13.893]]}, "structure_after_r2SCAN": {"cell_angstrom": [10.5, 10.5, 28.0], "elements": "Si O O O O O O O O O Si Si O Si O O O O O Si O O Si Si Si O O Si O O O O O Si Si Si Si O O O Si O Si O O Si O Si O O O O O O O Si Si O O Si O Si Si O O Si O O O O O Si Hf Hf O Hf Hf O O O Hf O Hf O O O O O O O O O O O Hf Hf O O O O O O O O O O O Hf O O O Hf O Hf Hf O Hf O O Hf O Hf Hf O O Hf O O Hf O O Hf Hf O Hf O O O Hf O Hf O O Hf O O Li Ca O Ca O Ca Ca Ca Li O O O Ca", "tags": "010010000000111110100001100110100011110101010110101010110010011000011110111212122212222222211122112221121221121212111212122211122111212111121221111111111111111", "positions_angstrom": [[1.001, 0.464, 6.088], [0.756, 9.26, 9.778], [0.733, 9.462, 5.462], [10.414, 1.648, 5.747], [2.825, 7.679, 10.518], [9.079, 9.995, 8.426], [3.467, 5.588, 7.301], [7.79, 6.24, 5.1], [2.524, 7.428, 5.475], [0.857, 7.606, 7.413], [3.625, 1.691, 6.552], [9.263, 5.832, 5.683], [9.693, 9.991, 12.72], [3.905, 8.856, 11.106], [4.475, 4.213, 11.42], [7.592, 4.19, 11.855], [7.706, 6.629, 11.296], [1.061, 4.887, 7.65], [9.435, 1.262, 14.843], [0.24, 6.236, 8.043], [2.949, 3.075, 7.039], [9.174, 3.035, 7.78], [0.988, 7.881, 5.811], [8.501, 5.218, 10.936], [3.655, 3.02, 10.578], [4.939, 6.402, 5.152], [7.831, 2.153, 5.722], [8.777, 0.547, 13.521], [0.462, 6.611, 9.621], [4.55, 7.909, 7.232], [4.704, 1.941, 9.905], [6.599, 3.22, 7.78], [0.977, 0.293, 7.694], [2.572, 4.368, 7.913], [7.38, 2.607, 11.653], [0.051, 0.026, 9.014], [1.148, 7.874, 10.455], [7.367, 8.98, 10.269], [10.41, 6.859, 5.09], [5.286, 8.046, 11.717], [3.802, 6.824, 6.267], [7.602, 2.406, 10.055], [9.294, 2.764, 6.156], [8.154, 4.85, 9.393], [5.089, 1.95, 5.884], [6.565, 7.663, 10.771], [2.963, 4.077, 9.461], [7.906, 3.385, 8.757], [4.039, 3.276, 13.966], [3.947, 0.714, 7.785], [3.212, 9.748, 12.162], [9.305, 6.053, 7.307], [10.431, 1.297, 9.924], [6.349, 5.993, 7.262], [5.846, 5.178, 13.549], [5.134, 3.923, 12.931], [7.565, 9.588, 8.756], [6.233, 4.165, 5.325], [0.582, 7.84, 11.972], [6.339, 5.727, 5.656], [6.504, 0.295, 8.53], [4.941, 0.556, 9.038], [10.25, 8.521, 13.173], [2.498, 0.951, 5.64], [7.126, 8.416, 7.737], [6.422, 2.822, 6.193], [9.533, 4.225, 5.431], [9.934, 4.881, 11.489], [5.721, 6.975, 9.53], [2.594, 2.344, 11.52], [4.526, 9.712, 9.847], [5.906, 7.376, 7.967], [2.499, 8.171, 18.726], [7.493, 1.828, 15.653], [10.269, 6.761, 17.675], [9.376, 6.759, 22.435], [5.928, 7.92, 18.678], [2.373, 8.014, 20.85], [4.177, 9.306, 19.155], [2.376, 0.039, 21.045], [4.125, 9.426, 21.334], [5.875, 8.014, 20.852], [5.812, 2.661, 18.731], [0.628, 5.61, 22.858], [4.125, 2.803, 22.805], [9.376, 5.287, 21.049], [0.626, 8.049, 22.807], [5.874, 2.763, 20.849], [7.621, 2.802, 22.804], [7.625, 8.052, 22.81], [4.127, 0.362, 22.859], [2.639, 3.966, 16.921], [4.198, 6.82, 19.201], [10.649, 1.549, 17.922], [4.126, 4.174, 21.334], [0.626, 9.424, 21.337], [7.38, 0.057, 14.167], [5.981, 9.234, 17.103], [0.626, 2.801, 22.803], [7.624, 0.362, 22.863], [2.376, 2.764, 20.849], [7.477, 3.902, 19.108], [0.642, 8.974, 19.23], [4.126, 5.612, 22.861], [4.354, 1.548, 17.896], [9.375, 8.014, 20.852], [5.877, 0.038, 21.045], [9.806, 7.414, 15.688], [5.983, 2.46, 12.504], [5.874, 5.288, 21.046], [9.011, 7.586, 13.698], [7.625, 9.424, 21.339], [2.84, 1.217, 15.679], [2.377, 6.759, 22.432], [4.007, 2.776, 15.888], [2.472, 9.354, 17.116], [7.369, 5.189, 17.141], [9.374, 0.038, 21.05], [9.32, 4.255, 17.265], [5.876, 1.509, 22.432], [7.559, 1.678, 17.675], [9.375, 1.51, 22.434], [5.875, 6.759, 22.435], [7.624, 5.613, 22.859], [9.226, 9.055, 16.905], [4.213, 10.236, 16.637], [4.5, 9.534, 14.876], [0.626, 0.362, 22.859], [2.377, 1.511, 22.432], [0.597, 3.982, 19.123], [10.791, 5.691, 15.367], [0.762, 5.08, 17.165], [7.624, 4.175, 21.334], [7.595, 9.24, 19.252], [0.626, 4.175, 21.333], [5.541, 1.477, 15.569], [7.567, 3.718, 15.414], [4.226, 3.93, 19.26], [9.419, 2.845, 18.663], [2.378, 5.289, 21.042], [9.286, 8.134, 18.733], [4.122, 8.053, 22.804], [9.375, 2.763, 20.85], [4.035, 5.398, 17.862], [2.285, 6.431, 17.635], [7.956, 6.53, 15.772], [3.984, 5.92, 10.44], [0.41, 2.75, 11.371], [7.686, 6.73, 18.563], [6.383, 8.458, 14.925], [5.598, 6.44, 17.125], [0.644, 0.082, 16.201], [2.222, 2.254, 18.688], [3.986, 0.751, 13.447], [7.602, 10.161, 17.664], [8.546, 1.767, 12.413], [0.51, 8.731, 14.609], [5.527, 3.907, 17.109], [8.086, 5.324, 13.841]]}, "run_times": ["melt and quench of 2 cells with the learned potential PET-MAD, 64 runs (159 atoms): 1,928 to 5,851 s each on 4 vCPUs (AMD EPYC, Intel Xeon).", "r²SCAN relaxation, 124 runs (159 atoms): 124 to 1,254 s each on 16 vCPUs (AMD EPYC, Intel Xeon).", "HSE06 single point, 4 runs (159 atoms): 362 to 1,818 s each on 16 vCPUs (AMD EPYC, Intel Xeon)."]}